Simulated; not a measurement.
{"material": "Si₀.₉₆₈₇₅Sn₀.₀₃₁₂₅/Si₀.₅Ge₀.₅ on Si(001)", "family": "junctions of silicon, germanium and tin", "design": {"substrate": "Si", "face": "001", "first": "Si0.96875Sn0.03125", "second": "Si0.5Ge0.5"}, "junction": "Si₀.₉₆₈₇₅Sn₀.₀₃₁₂₅/Si₀.₅Ge₀.₅ on Si(001)", "substrate": "Si", "face": "001", "method": "VASP. Each layer is strained to the substrate's lattice and relaxed in r²SCAN+rVV10. Its band edges are HSE06's, plus the shift that spin–orbit coupling gives the valence edge in r²SCAN. A superlattice of the two, relaxed in r²SCAN, lines them up. An alloy's conduction edge is the centre of its lowest unfolded valley. Its valence edge comes from the centre of its cell's three top levels, split again by the standard three-band formula, with its parents' calculated splitting under this strain and the cell's own strength of spin–orbit coupling.", "check_against_measurements": {"summary": "Against 19 measured junctions on (001), the barrier for holes missed by 0.10 eV on average, which passed narrowly. Most were measured by only one laboratory each, 17 have pure silicon as one side, and only three differ in tin, by up to 10%. The four barriers for electrons all join silicon to alloys with at most 35% germanium, so those in germanium-rich or tin alloys are unchecked, as are junctions of germanium with its tin alloys, the (110) face and the gaps.", "properties": {"barrier for holes": {"bar": "met", "least_change_taken_as_resolved": "0.2 eV"}, "barrier for electrons": {"bar": "missed, with only four measured junctions against the six needed, though those were 0.05 eV off on average", "least_change_taken_as_resolved": "0.2 eV"}}}, "limits": "The atoms are at rest and the interfaces abrupt. Each layer is taken as coherent and uniform, whether or not it could be grown so. This method's gaps are mostly too small, by up to about 0.3 eV in cubic III–V compounds, 0.5 in cubic II–VI ones and 0.9 in ZnO, so it can close a narrow gap that is really open. Against the centre of the top levels in cells of 256 atoms, in r²SCAN without spin–orbit coupling, an alloy's valence edge was mostly within 0.04 eV, but up to 0.12 too low in alloys of very unlike anions, whose highest, partly localised level lay up to 0.18 above it. The small cell also mixes the valleys, so the conduction edge can lie 0.3 eV above the cell's lowest level, and is then uncertain by about 0.1.", "definition": "A barrier is the step in energy that a carrier meets in passing from the first layer into the second, as the mean of the superlattice's two interfaces. For electrons it is the second layer's conduction edge less the first's, and for holes the first layer's valence edge less the second's.", "barriers_eV": {"HSE06": {"electrons": 0.192, "holes": -0.356}, "HSE06 with spin–orbit coupling": {"electrons": 0.192, "holes": -0.382}}, "alignment_as_calculated": "of type II, with electrons in the first layer and holes in the second, whose edges lie 0.59 eV apart, though its smaller barrier is near enough to zero for the method's error to change the type", "first_layer": {"material": "Si0.96875Sn0.03125", "cell": "one special quasirandom structure of 32 atoms", "unstrained_a_by_Vegards_law_A": 5.466, "mean_strain_in_plane_percent": -0.62, "strain_along_growth_axis_percent": 0.43, "mean_tensile_stress_in_plane_GPa": -1.1, "mean_bond_lengths_A": {"Si–Si": 2.351, "Si–Sn": 2.512}, "band_gap_eV": {"HSE06": 1.004, "HSE06 with spin–orbit coupling": 0.971}, "HSE06_valleys_above_conduction_edge_eV": {"Δ": [0.0, 0.0, 0.08], "X": [0.11, 0.11, 0.18], "L": [1.07, 1.07, 1.07, 1.07], "Γ": [2.11]}, "splitting_of_top_two_valence_bands_from_its_parents_under_this_strain_eV": 0.039, "small_cells_own_highest_level_above_the_valence_edge_eV": 0.014, "structure_before_relaxing": {"cell_A": [[7.682, 0.0, 0.0], [0.0, 7.682, 0.0], [0.0, 0.0, 10.996]], "symbols": ["Si", "Si", "Si", "Si", "Si", "Si", "Si", "Si", "Si", "Si", "Si", "Si", "Si", "Si", "Si", "Si", "Si", "Si", "Si", "Si", "Si", "Si", "Si", "Si", "Si", "Si", "Si", "Si", "Si", "Sn", "Si", "Si"], "positions_A": [[0.0, 0.0, 0.687], [1.92, 0.0, 2.062], [1.92, 1.92, 3.436], [0.0, 1.92, 4.811], [0.0, 0.0, 6.185], [1.92, 0.0, 7.56], [1.92, 1.92, 8.934], [0.0, 1.92, 10.309], [0.0, 3.841, 0.687], [1.92, 3.841, 2.062], [1.92, 5.762, 3.436], [0.0, 5.762, 4.811], [0.0, 3.841, 6.185], [1.92, 3.841, 7.56], [1.92, 5.762, 8.934], [0.0, 5.762, 10.309], [3.841, 0.0, 0.687], [5.762, 0.0, 2.062], [5.762, 1.92, 3.436], [3.841, 1.92, 4.811], [3.841, 0.0, 6.185], [5.762, 0.0, 7.56], [5.762, 1.92, 8.934], [3.841, 1.92, 10.309], [3.841, 3.841, 0.687], [5.762, 3.841, 2.062], [5.762, 5.762, 3.436], [3.841, 5.762, 4.811], [3.841, 3.841, 6.185], [5.762, 3.841, 7.56], [5.762, 5.762, 8.934], [3.841, 5.762, 10.309]]}, "structure_after_relaxing": {"cell_A": [[7.682, 0.0, 0.0], [0.0, 7.682, 0.0], [0.0, 0.0, 10.979]], "symbols": ["Si", "Si", "Si", "Si", "Si", "Si", "Si", "Si", "Si", "Si", "Si", "Si", "Si", "Si", "Si", "Si", "Si", "Si", "Si", "Si", "Si", "Si", "Si", "Si", "Si", "Si", "Si", "Si", "Si", "Sn", "Si", "Si"], "positions_A": [[0.02, -0.0, 0.713], [1.92, -0.0, 2.059], [1.92, 1.901, 3.404], [0.018, 1.9, 4.775], [0.002, 0.0, 6.18], [1.92, -0.0, 7.548], [1.92, 1.919, 8.916], [0.02, 1.902, 10.321], [0.0, 3.841, 0.688], [1.92, 3.841, 2.058], [1.92, 5.781, 3.404], [0.018, 5.782, 4.775], [0.114, 3.841, 6.075], [1.92, 3.841, 7.541], [1.92, 5.763, 8.916], [0.02, 5.78, 10.321], [3.821, -0.0, 0.713], [5.762, -0.0, 2.06], [5.762, 1.92, 3.429], [3.823, 1.9, 4.775], [3.839, 0.0, 6.18], [5.762, 0.0, 7.556], [5.762, 1.807, 9.022], [3.821, 1.902, 10.321], [3.841, 3.841, 0.688], [5.762, 3.841, 2.059], [5.762, 5.762, 3.429], [3.823, 5.782, 4.775], [3.727, 3.841, 6.075], [5.762, 3.841, 7.548], [5.762, 5.875, 9.022], [3.821, 5.78, 10.321]]}}, "second_layer": {"material": "Si0.5Ge0.5", "cell": "one special quasirandom structure of 32 atoms", "unstrained_a_by_Vegards_law_A": 5.541, "mean_strain_in_plane_percent": -1.97, "strain_along_growth_axis_percent": 1.21, "mean_tensile_stress_in_plane_GPa": -3.2, "mean_bond_lengths_A": {"Ge–Ge": 2.419, "Si–Ge": 2.377, "Si–Si": 2.34}, "band_gap_eV": {"HSE06": 0.84, "HSE06 with spin–orbit coupling": 0.781}, "HSE06_valleys_above_conduction_edge_eV": {"Δ": [0.0, 0.0, 0.27], "X": [0.16, 0.16, 0.37], "L": [0.61, 0.61, 0.61, 0.61], "Γ": [1.84]}, "splitting_of_top_two_valence_bands_from_its_parents_under_this_strain_eV": 0.091, "small_cells_own_highest_level_above_the_valence_edge_eV": 0.003, "structure_before_relaxing": {"cell_A": [[7.682, 0.0, 0.0], [0.0, 7.682, 0.0], [0.0, 0.0, 11.291]], "symbols": ["Ge", "Si", "Ge", "Ge", "Ge", "Ge", "Si", "Ge", "Si", "Si", "Si", "Ge", "Si", "Ge", "Ge", "Ge", "Ge", "Si", "Si", "Si", "Ge", "Ge", "Ge", "Si", "Si", "Si", "Ge", "Si", "Si", "Ge", "Si", "Si"], "positions_A": [[0.0, 0.0, 0.706], [1.92, 0.0, 2.117], [1.92, 1.92, 3.528], [0.0, 1.92, 4.94], [0.0, 0.0, 6.351], [1.92, 0.0, 7.762], [1.92, 1.92, 9.174], [0.0, 1.92, 10.585], [0.0, 3.841, 0.706], [1.92, 3.841, 2.117], [1.92, 5.762, 3.528], [0.0, 5.762, 4.94], [0.0, 3.841, 6.351], [1.92, 3.841, 7.762], [1.92, 5.762, 9.174], [0.0, 5.762, 10.585], [3.841, 0.0, 0.706], [5.762, 0.0, 2.117], [5.762, 1.92, 3.528], [3.841, 1.92, 4.94], [3.841, 0.0, 6.351], [5.762, 0.0, 7.762], [5.762, 1.92, 9.174], [3.841, 1.92, 10.585], [3.841, 3.841, 0.706], [5.762, 3.841, 2.117], [5.762, 5.762, 3.528], [3.841, 5.762, 4.94], [3.841, 3.841, 6.351], [5.762, 3.841, 7.762], [5.762, 5.762, 9.174], [3.841, 5.762, 10.585]]}, "structure_after_relaxing": {"cell_A": [[7.682, 0.0, 0.0], [0.0, 7.682, 0.0], [0.0, 0.0, 11.216]], "symbols": ["Ge", "Si", "Ge", "Ge", "Ge", "Ge", "Si", "Ge", "Si", "Si", "Si", "Ge", "Si", "Ge", "Ge", "Ge", "Ge", "Si", "Si", "Si", "Ge", "Ge", "Ge", "Si", "Si", "Si", "Ge", "Si", "Si", "Ge", "Si", "Si"], "positions_A": [[0.0, 0.0, 0.758], [1.938, -0.028, 2.129], [1.951, 1.935, 3.479], [-0.03, 1.951, 4.885], [-0.0, -0.0, 6.312], [1.938, 0.031, 7.741], [1.95, 1.939, 9.139], [0.031, 1.951, 10.538], [0.0, 3.841, 0.753], [1.935, 3.868, 2.077], [1.951, 5.746, 3.479], [0.03, 5.731, 4.885], [-0.0, 3.841, 6.31], [1.935, 3.811, 7.681], [1.95, 5.745, 9.139], [-0.031, 5.731, 10.538], [3.841, -0.0, 0.699], [5.744, 0.028, 2.129], [5.731, 1.936, 3.479], [3.868, 1.95, 4.885], [3.841, -0.0, 6.253], [5.744, -0.031, 7.741], [5.732, 1.937, 9.139], [3.813, 1.95, 10.536], [3.841, 3.841, 0.7], [5.747, 3.814, 2.077], [5.731, 5.747, 3.479], [3.814, 5.732, 4.885], [3.841, 3.841, 6.257], [5.747, 3.871, 7.681], [5.732, 5.743, 9.139], [3.869, 5.732, 10.536]]}}, "superlattice_before_relaxing": {"cell_A": [[7.682, 0.0, 0.0], [0.0, 7.682, 0.0], [0.0, 0.0, 33.293]], "symbols": ["Si", "Si", "Si", "Si", "Si", "Si", "Si", "Si", "Si", "Si", "Si", "Si", "Si", "Si", "Si", "Si", "Si", "Si", "Si", "Si", "Si", "Si", "Si", "Si", "Si", "Si", "Si", "Si", "Si", "Sn", "Si", "Si", "Si", "Si", "Si", "Si", "Si", "Si", "Si", "Si", "Si", "Si", "Si", "Si", "Si", "Si", "Si", "Si", "Ge", "Si", "Ge", "Ge", "Ge", "Ge", "Si", "Ge", "Si", "Si", "Si", "Ge", "Si", "Ge", "Ge", "Ge", "Ge", "Si", "Si", "Si", "Ge", "Ge", "Ge", "Si", "Si", "Si", "Ge", "Si", "Si", "Ge", "Si", "Si", "Ge", "Si", "Ge", "Ge", "Si", "Si", "Si", "Ge", "Ge", "Si", "Si", "Si", "Si", "Si", "Ge", "Si"], "positions_A": [[0.02, 0.0, 0.713], [1.92, 0.0, 2.059], [1.92, 1.901, 3.404], [0.018, 1.9, 4.775], [0.002, 0.0, 6.18], [1.92, 0.0, 7.548], [1.92, 1.919, 8.916], [0.02, 1.902, 10.321], [0.0, 3.841, 0.688], [1.92, 3.841, 2.058], [1.92, 5.781, 3.404], [0.018, 5.782, 4.775], [0.114, 3.841, 6.075], [1.92, 3.841, 7.541], [1.92, 5.763, 8.916], [0.02, 5.78, 10.321], [3.821, 0.0, 0.713], [5.762, 0.0, 2.06], [5.762, 1.92, 3.429], [3.823, 1.9, 4.775], [3.839, 0.0, 6.18], [5.762, 0.0, 7.556], [5.762, 1.807, 9.022], [3.821, 1.902, 10.321], [3.841, 3.841, 0.688], [5.762, 3.841, 2.059], [5.762, 5.762, 3.429], [3.823, 5.782, 4.775], [3.727, 3.841, 6.075], [5.762, 3.841, 7.548], [5.762, 5.875, 9.022], [3.821, 5.78, 10.321], [0.02, 0.0, 11.692], [1.92, 0.0, 13.038], [1.92, 1.901, 14.383], [0.018, 1.9, 15.755], [0.0, 3.841, 11.667], [1.92, 3.841, 13.037], [1.92, 5.781, 14.383], [0.018, 5.782, 15.755], [3.821, 0.0, 11.692], [5.762, 0.0, 13.039], [5.762, 1.92, 14.409], [3.823, 1.9, 15.755], [3.841, 3.841, 11.667], [5.762, 3.841, 13.038], [5.762, 5.762, 14.409], [3.823, 5.782, 15.755], [0.0, 0.0, 17.226], [1.938, 7.654, 18.598], [1.951, 1.935, 19.947], [7.652, 1.951, 21.354], [7.682, 7.682, 22.781], [1.938, 0.031, 24.209], [1.95, 1.939, 25.607], [0.031, 1.951, 27.007], [0.0, 3.841, 17.222], [1.935, 3.868, 18.546], [1.951, 5.746, 19.948], [0.03, 5.731, 21.354], [7.682, 3.841, 22.778], [1.935, 3.811, 24.15], [1.95, 5.745, 25.608], [7.651, 5.731, 27.006], [3.841, 7.682, 17.167], [5.744, 0.028, 18.598], [5.731, 1.936, 19.948], [3.868, 1.95, 21.354], [3.841, 7.682, 22.722], [5.744, 7.651, 24.209], [5.732, 1.937, 25.608], [3.813, 1.95, 27.005], [3.841, 3.841, 17.169], [5.747, 3.814, 18.546], [5.731, 5.747, 19.947], [3.814, 5.732, 21.354], [3.841, 3.841, 22.726], [5.747, 3.871, 24.15], [5.732, 5.743, 25.607], [3.869, 5.732, 27.005], [0.0, 0.0, 28.443], [1.938, 7.654, 29.814], [1.951, 1.935, 31.164], [7.652, 1.951, 32.57], [0.0, 3.841, 28.438], [1.935, 3.868, 29.762], [1.951, 5.746, 31.164], [0.03, 5.731, 32.57], [3.841, 7.682, 28.384], [5.744, 0.028, 29.814], [5.731, 1.936, 31.164], [3.868, 1.95, 32.57], [3.841, 3.841, 28.385], [5.747, 3.814, 29.762], [5.731, 5.747, 31.164], [3.814, 5.732, 32.57]]}, "superlattice_after_relaxing": {"cell_A": [[7.682, 0.0, 0.0], [0.0, 7.682, 0.0], [0.0, 0.0, 33.293]], "symbols": ["Si", "Si", "Si", "Si", "Si", "Si", "Si", "Si", "Si", "Si", "Si", "Si", "Si", "Si", "Si", "Si", "Si", "Si", "Si", "Si", "Si", "Si", "Si", "Si", "Si", "Si", "Si", "Si", "Si", "Sn", "Si", "Si", "Si", "Si", "Si", "Si", "Si", "Si", "Si", "Si", "Si", "Si", "Si", "Si", "Si", "Si", "Si", "Si", "Ge", "Si", "Ge", "Ge", "Ge", "Ge", "Si", "Ge", "Si", "Si", "Si", "Ge", "Si", "Ge", "Ge", "Ge", "Ge", "Si", "Si", "Si", "Ge", "Ge", "Ge", "Si", "Si", "Si", "Ge", "Si", "Si", "Ge", "Si", "Si", "Ge", "Si", "Ge", "Ge", "Si", "Si", "Si", "Ge", "Ge", "Si", "Si", "Si", "Si", "Si", "Ge", "Si"], "positions_A": [[-0.013, -0.0, 0.69], [1.928, 0.005, 1.997], [1.926, 1.886, 3.389], [0.021, 1.895, 4.766], [0.003, 0.0, 6.179], [1.92, 0.001, 7.549], [1.92, 1.917, 8.919], [0.025, 1.896, 10.33], [-0.002, 3.841, 0.722], [1.928, 3.836, 2.062], [1.925, 5.796, 3.379], [0.025, 5.788, 4.765], [0.117, 3.841, 6.066], [1.919, 3.841, 7.542], [1.92, 5.765, 8.919], [0.025, 5.787, 10.33], [3.855, -0.0, 0.653], [5.754, -0.005, 2.057], [5.757, 1.917, 3.427], [3.82, 1.895, 4.774], [3.838, 0.0, 6.184], [5.762, -0.0, 7.558], [5.762, 1.802, 9.031], [3.816, 1.896, 10.331], [3.843, 3.841, 0.686], [5.755, 3.846, 2.07], [5.757, 5.765, 3.437], [3.816, 5.788, 4.774], [3.724, 3.841, 6.072], [5.763, 3.842, 7.551], [5.762, 5.88, 9.031], [3.816, 5.786, 10.331], [0.033, 0.0, 11.719], [1.919, -0.002, 13.106], [1.918, 1.941, 14.422], [-0.0, 1.949, 15.779], [0.002, 3.841, 11.662], [1.918, 3.843, 13.033], [1.918, 5.741, 14.431], [-0.01, 5.734, 15.779], [3.808, 0.0, 11.722], [5.763, 0.002, 13.047], [5.764, 1.929, 14.408], [3.841, 1.949, 15.767], [3.839, 3.841, 11.666], [5.764, 3.839, 13.026], [5.764, 5.753, 14.399], [3.851, 5.733, 15.767], [-0.002, 0.0, 17.171], [1.929, 7.66, 18.568], [1.944, 1.936, 19.927], [7.648, 1.951, 21.34], [7.682, 7.682, 22.772], [1.94, 0.032, 24.204], [1.952, 1.94, 25.608], [0.033, 1.953, 27.014], [-0.005, 3.841, 17.165], [1.928, 3.862, 18.512], [1.946, 5.746, 19.916], [0.035, 5.731, 21.34], [7.682, 3.841, 22.768], [1.936, 3.81, 24.143], [1.95, 5.744, 25.608], [7.651, 5.729, 27.014], [3.843, 7.682, 17.152], [5.753, 0.022, 18.572], [5.736, 1.935, 19.92], [3.87, 1.95, 21.329], [3.84, 7.682, 22.707], [5.742, 7.65, 24.205], [5.732, 1.938, 25.609], [3.813, 1.952, 27.012], [3.846, 3.841, 17.15], [5.754, 3.82, 18.521], [5.738, 5.747, 19.931], [3.811, 5.732, 21.329], [3.841, 3.841, 22.708], [5.745, 3.872, 24.143], [5.73, 5.741, 25.61], [3.867, 5.73, 27.012], [0.001, -0.0, 28.453], [1.94, 7.651, 29.828], [1.953, 1.929, 31.184], [7.652, 1.93, 32.594], [0.002, 3.841, 28.455], [1.936, 3.871, 29.788], [1.952, 5.752, 31.196], [0.018, 5.752, 32.594], [3.84, 7.682, 28.391], [5.742, 0.03, 29.824], [5.729, 1.934, 31.185], [3.868, 1.931, 32.603], [3.839, 3.841, 28.4], [5.745, 3.811, 29.779], [5.728, 5.749, 31.174], [3.825, 5.751, 32.603]]}, "run_times": ["r²SCAN+rVV10 relaxation of a strained layer in VASP, 2 runs (32 atoms): 933 to 949 s each on 16 vCPUs (Intel Xeon).", "r²SCAN and HSE06 levels of a strained layer in VASP, 2 runs (32 atoms): 376 to 1,460 s each on 16 vCPUs (Intel Xeon).", "r²SCAN levels of a strained layer, without and with spin–orbit coupling, in VASP, 2 runs (32 atoms): 212 to 631 s each on 16 vCPUs (AMD EPYC).", "r²SCAN relaxation of the superlattice in VASP (96 atoms): 2,338 s on 60 vCPUs (AMD EPYC)."]}